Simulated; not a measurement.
{"formula": "Cr2IrPt", "space_group": "Pmm2", "property": "relaxed structure and formation energy", "method": {"name": "r²SCAN", "program": "dft", "known_error": "On magnetic metals in our tests, it missed measured formation enthalpies by 0.08 eV per atom and volumes by 2% on average. Its competing phases and elements may have used any of our builds. Put on one zero, their energies agreed within 0.13 meV per atom in nine of ten, but about one magnetic run in fifty ended in another state."}, "notes": ["A learned potential took the relaxation's first steps, and DFT finished it. No distortion of lower symmetry was looked for, except any that an order of spins or orbitals brings, so the crystal may be unstable against one.", "The values with spin–orbit coupling rest on a further run, with no atom moved and the spins started along c. All the others leave it out.", "The hull is built from a list of measured and predicted phases of these elements, in the same method. Most of those were relaxed by a learned potential and then loosely by DFT, which in a few left the potential's cell as it was.", "In our tests the cohesive energies of 22 transition metals missed by 0.4 eV per atom on average, and a compound carries its elements' errors in proportion.", "The states at the Fermi level are averaged over about 0.1 eV.", "A label such as Cr1 counts that element's sites, in the structure's order.", "The formation energy is relative to antiferromagnetic bcc Cr, fcc Ir and fcc Pt.", "Our list of phases has no other structure of this formula, so none was compared.", "r²SCAN puts the magnetic metals Cr, Fe and Co too low in energy beside many of their compounds, so one that has been made can seem unstable, most of all where that element is among its competing phases. In our tests, the formation energies of CoSb, Co₂P, Zr₂Co, HfCo₂, FeGe, FeSi and Cr₃Si lay about 0.1 to 0.2 eV per atom above measured ones, but those of Pt's alloys with Cr or Fe (CrPt₃, FePt, FePt₃ and Fe₃Pt) lay about as far below.", "r²SCAN can give a metal moments that are too large, or that the real one lacks, and can choose the wrong order.", "r²SCAN's large moments on Cr made several metals' volumes over 5% too large in our tests."], "values": {"formation_energy_eV_per_atom": -0.3, "energy_above_hull_meV_per_atom": 63, "cohesive_energy_eV_per_atom": 5.24, "band_gap_eV": 0.0, "states_at_fermi_level_per_eV_per_atom": 0.69, "unenhanced_sommerfeld_coefficient_mJ_per_K2_per_mol_of_atoms": 1.62, "density_g_per_cm3": 14.6, "volume_Å3_per_atom": 13.97, "magnetic_order": "antiferromagnetic", "kind_of_order_is_decided_in_this_method": true, "net_moment_μB_per_formula_unit": 0.0, "formation_energy_with_spin_orbit_eV_per_atom": -0.295, "band_gap_with_spin_orbit_eV": 0.0, "states_at_fermi_level_with_spin_orbit_per_eV_per_atom": 0.71, "dimensions_of_bonding": 3, "is_polar": true, "nearest_neighbours_Å": {"Cr–Ir": 2.67, "Cr–Pt": 2.67}, "neighbours": {"Cr1": "4 Pt at 2.67 Å, 4 Ir (2 at 2.70 and 2 at 2.72 Å) and 4 Cr at 2.73 Å [anticuboctahedron]", "Cr2": "4 Ir at 2.67 Å, 4 Pt at 2.71 Å and 4 Cr at 2.73 Å [anticuboctahedron]", "Ir": "8 Cr (4 at 2.67, 2 at 2.70 and 2 at 2.72 Å), 2 Ir at 2.73 Å and 2 Pt at 2.74 Å [anticuboctahedron]", "Pt": "8 Cr (4 at 2.67 and 4 at 2.71 Å), 2 Pt at 2.73 Å and 2 Ir at 2.74 Å [anticuboctahedron]"}, "lowest_mixture_of_other_formulas": [{"formula": "CrIr", "space_group": "Pmma", "share_of_atoms": 0.5, "formation_energy_eV_per_atom": -0.249, "structure_is_by_analogy": true}, {"formula": "CrPt", "space_group": "P4/mmm", "share_of_atoms": 0.5, "formation_energy_eV_per_atom": -0.477, "structure_is_from": "the Materials Project"}], "energy_above_that_mixture_meV_per_atom": 63}, "structure": {"cell": {"a": 2.73, "b": 4.369, "c": 4.685}, "sites": [["Cr", "1a", 0, 0, 0], ["Cr", "1b", 0, 0.5, 0.3512], ["Ir", "1c", 0.5, 0, 0.4984], ["Pt", "1d", 0.5, 0.5, 0.8513]], "relaxed_in": "r²SCAN", "before_relaxation": {"source": "a calculated one from the Alexandria database", "space_group": "Pmm2", "cell": {"a": 2.675, "b": 4.246, "c": 4.694}, "sites": [["Cr", "1a", 0, 0, 0], ["Cr", "1b", 0, 0.5, 0.3176], ["Ir", "1c", 0.5, 0, 0.4752], ["Pt", "1d", 0.5, 0.5, 0.8344]]}}, "run_times": {"relaxation_and_ground_state": ["The learned potential PET-OMat, first guess at the structure, which DFT may not use (4 atoms): 10 s on 4 vCPUs (AMD EPYC).", "r²SCAN single point (4 atoms, 168 k-points, spin-polarised): 52 s on 4 vCPUs (AMD EPYC).", "r²SCAN relaxation, 4 runs (spin-polarised): from 17 s (4 atoms, 672 k-points, 9 steps) to 43 s (4 atoms, 3,740 k-points, 6 steps) on 16 vCPUs (AMD EPYC), summing to 1.7 min.", "r²SCAN relaxation (4 atoms, 648 k-points, 7 steps): 17 s on 4 vCPUs (AMD EPYC).", "r²SCAN single point, 9 runs (light settings): from 9 s (4 atoms, 720 k-points) to 23 s (8 atoms, 360 k-points, spin-polarised) on 4 vCPUs (AMD EPYC), summing to 2.8 min.", "r²SCAN single point, 5 runs (8 atoms, spin-polarised): from 10 s (360 k-points, light settings) to 17 s (891 k-points) on 16 vCPUs (AMD EPYC), summing to 71 s.", "r²SCAN single point with band energies (8 atoms, 891 k-points, bands at 317 k-points, spin-polarised): 34 s on 16 vCPUs (AMD EPYC).", "r²SCAN single point with density of states (8 atoms, 189 k-points, 1,512-point k-mesh for the density of states, spin-polarised): 18 s on 16 vCPUs (Intel Xeon).", "r²SCAN+SOC single point with density of states (8 atoms, 189 k-points, 1,512-point k-mesh for the density of states): 38 s on 16 vCPUs (AMD EPYC).", "Together these used 87 vCPU-minutes."]}}